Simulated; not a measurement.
{"formula": "CaIrO3", "space_group": "Pnma", "property": "effective masses", "method": {"name": "HSE06 without spin–orbit coupling or phonons, as the bare bands' conductivity masses, averaged over each edge's carriers at 300 K", "program": "dft"}, "notes": ["Spin–orbit coupling on its heavy atoms can change the masses markedly.", "Coordinates of k are in the reciprocal axes of the conventional cell.", "The remaining notes are on the crystal's structure and ground state.", "A real form can lie above another if it is made at high pressure or temperature. DFT can also misrank two forms, as r²SCAN puts rutile above anatase, and hcp Co above bcc.", "Without a U, r²SCAN can turn an insulating oxide or halide with moments into a metal.", "r²SCAN can give a metal moments that are too large, or that the real one lacks, and can choose the wrong order."], "caution": "Some of these results are doubtful; see the notes after them.", "values": {"electron_mass_mₑ": 0.5, "electron_mass_in_the_lightest_direction_mₑ": 0.29, "electron_mass_in_the_heaviest_direction_mₑ": 1.1, "electron_density_of_states_mass_mₑ": 1.0, "effective_density_of_conduction_states_at_300_K_per_cm3": 2.6e+19, "hole_mass_mₑ": 1.5, "hole_mass_in_the_lightest_direction_mₑ": 1.1, "hole_mass_in_the_heaviest_direction_mₑ": 2.0, "hole_density_of_states_mass_mₑ": 4.3, "effective_density_of_valence_states_at_300_K_per_cm3": 2.2e+20}, "structure": {"cell": {"a": 5.632, "b": 7.657, "c": 5.296}, "sites": [["Ca", "4c", 0.0653, 0.25, 0.4797], ["Ir", "4a", 0, 0, 0], ["O", "4c", 0.4593, 0.25, 0.6083], ["O", "8d", 0.1965, 0.5531, 0.6899]], "relaxed_in": "r²SCAN", "starting_structure": "a calculated one from the Materials Project"}, "ground_state": {"method": "r²SCAN", "program": "dft", "energy_above_hull_meV_per_atom": 39, "magnetic_order": "ferromagnetic"}, "notes_on_the_results": {"notes": ["Electrons at 300 K, from the DFT code's levels in HSE06, without spin–orbit coupling, which isn't set up here for magnets. The sums are on a k-mesh of 9,216 points, which is filled where there are carriers. HSE06's levels were found at 484 distinct points, and give a gap of 0.29 eV. The electrons lie in two valleys near k = (0.4, 0, 0).", "Over all their valleys, the conductivity mass is 0.29 mₑ along a, 0.61 along c and 1.12 along b, with a harmonic mean of 0.50. The density-of-states mass is 1.03 mₑ, and so the complexity factor is 2.9, which is that mass over the conductivity mass's harmonic mean in all three directions, both unrounded, to the power 3/2. Among the calculated states within 0.1 eV of the edge, the next band of its spin lies at least 0.27 eV higher at the same wavevector.", "The electrons' edge is of the minority spin. The density-of-states mass is that of one band with both spins which would hold as many carriers. The masses are averaged over any magnetic domains, with the moments held in their order, which a real crystal may have lost at 300 K.", "The least direct gap is only 0.39 eV. Light masses often go nearly as that gap, and then share HSE06's error in it. Their mean at 300 K can be well above the mass at the edge itself.", "Holes at 300 K, from the DFT code's levels in HSE06, without spin–orbit coupling, which isn't set up here for magnets. The sums are on a k-mesh of 4,800 points, which is filled where there are carriers. HSE06's levels were found at 845 distinct points, and give a gap of 0.29 eV. The holes lie in eight valleys near k = (0.14, 0.25, 0.19).", "Over all their valleys, the conductivity mass is 1.06 mₑ along b, 1.84 along a and 2.02 along c, with a harmonic mean of 1.51. The density-of-states mass is 4.26 mₑ, and so the complexity factor is 4.7, which is that mass over the conductivity mass's harmonic mean in all three directions, both unrounded, to the power 3/2. Among the calculated states within 0.1 eV of the edge, the next band of its spin lies at least 0.02 eV lower at the same wavevector.", "The holes' edge is of the minority spin. The density-of-states mass is that of one band with both spins which would hold as many carriers. The masses are averaged over any magnetic domains, with the moments held in their order, which a real crystal may have lost at 300 K.", "HSE06 can hold up moments and open a false gap in a compound of a 4d or 5d metal that is really a metal, as many ruthenates and molybdates are.", "The remaining notes are on the crystal's structure and ground state.", "The crystal lies 39 meV per atom above another structure of this formula, a measured one (COD 9010357) in space group Cmcm.", "The moments vanish in a run with spin–orbit coupling, so the magnetic order that is given may exist only without it."], "on_the_method": {"known_error": "We have no test on magnets or on so narrow a gap, and in our tests on 15 crystals without moments and with gaps over 1 eV, HSE06's electron masses were typically 10% from the measured ones, while holes' are less sure."}}, "run_times": {"this_property": ["HSE06 single point with band energies, 185 runs (20 atoms, 64 k-points, spin-polarised): from 2.3 min (bands at 1 k-point) to 18 min (bands at 8 k-points) on 16 vCPUs, summing to 18 h.", "PBEsol+U single point, 6 runs (20 atoms, 18 k-points, spin-polarised): 7 to 12 s each on 4 vCPUs (AMD EPYC), summing to 62 s.", "PBEsol+U search for the lowest filling of the orbitals (20 atoms, 18 k-points, spin-polarised, light settings): 84 s on 4 vCPUs (AMD EPYC).", "Together these used 288 vCPU-hours."]}}